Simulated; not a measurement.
{"formula": "ZnTi(BO3)2", "space_group": "P2_1/c", "property": "point defect", "of": {"defect": "Zn on Ti's site"}, "method": {"name": "r²SCAN supercell at one k-point, searched from several starting structures in PBEsol, corrected for its size, and set against HSE06's band edges", "program": "VASP 6.6.1, with our DFT code for the band edges and the permittivity, and pydefect 0.10.1 for the correction", "known_error": "This sort of defect wasn't checked systematically, but donors' levels deeper than 0.1 eV were 0.4 eV from measured ones on average, and anion vacancies' 0.6 eV, and localised holes were up to 0.8 eV too deep; formation energies were 0.5 eV off for Schottky and Frenkel pairs, nearly all in halides, and a like calculation of neutral oxygen vacancies was 0.8 eV off."}, "notes": ["Charges from +4 to −2 were calculated, in a supercell of 120 atoms whose images lie 10.5 Å apart. There, at one mean-value k-point, away from Γ, VASP relaxed 24 defect structures with PBEsol, and then, with r²SCAN, the best at each charge that the defect held. A relaxation stops, often at its first step in the second functional, once it is predicted to gain under 4 meV more in the first or 8 meV in the second, and that gain is counted. One that runs out of steps may have up to 50 meV left. The size correction (after Kumagai and Oba) uses a static permittivity of 17 to 26 by axis.", "Only the nearest neighbours are listed, so longer bonds may be left out. In such a compound of Ti, HSE06's gap may be too wide as well as too narrow, and the levels' depths err with it. The edges' error also passes into the formation energies of charged states, and of those with a shallow or localised carrier.", "The remaining notes are on the crystal's structure and ground state.", "In a wide-gap oxide of Ti, V, Nb, Ta, Mo or W, the gap in r²SCAN is typically 0 to 15% below the measured edge of absorption, by our tests."], "caution": "Some of these results are doubtful; see the notes after them.", "values": {"host_band_gap_eV": 4.38, "stable_charges": [0, -1, -2], "further_charges_may_be_stable": true, "transition_levels": [{"charges": "0/-1", "above_valence_band_eV": null, "below_conduction_band_eV": null}, {"charges": "-1/-2", "above_valence_band_eV": 1.7, "below_conduction_band_eV": 2.68, "kind": "hole localised at the defect"}], "formation_energy_with_fermi_level_at_valence_band_top_eV": {"0": null, "-1": 4.64, "-2": 6.34}, "formation_energy_with_fermi_level_in_mid_gap_eV": 1.96, "growth_for_these_energies": {"favours_the_defect": "most", "chemical_potentials_from_elements_at_0_K_eV": {"Zn": -2.55, "Ti": -7.78}, "in_equilibrium_with": ["the phases into which the crystal would decompose, in its place", "O₂ gas at 1000 K and 1 bar", "solid TiO₂ from the Materials Project", "solid Zn₄B₆O₁₃ from the Materials Project", "solid ZnB₄O₇ from the Materials Project"]}, "opposite_growth": {"chemical_potentials_from_elements_at_0_K_eV": {"Zn": 0.0, "Ti": -2.68}, "in_equilibrium_with": ["the phases into which the crystal would decompose, in its place", "elemental Zn", "solid TiO₂ from the Materials Project", "solid Zn₄B₆O₁₃ from the Materials Project", "solid ZnB₄O₇ from the Materials Project"], "adds_to_formation_energy_eV": 2.55}, "unpaired_electrons": {"-1": 1, "-2": 0}, "capture_of_a_carrier": {"charge_before": -1, "captures": "electron", "zero_phonon_line_eV": 2.68, "relaxation_energy_eV": 1.05, "mean_phonon_energy_meV": 92, "huang_rhys_factor": 11.5, "classical_barrier_to_nonradiative_capture_eV": 0.63, "emission_peak_if_radiative_eV": 1.63, "emission_width_at_300_K_eV": 0.75}}, "structure": {"cell": {"a": 4.433, "b": 5.65, "c": 8.614, "beta": 119.54}, "sites": [["Zn", "2a", 0, 0, 0], ["Ti", "2d", 0.5, 0, 0.5], ["B", "4e", 0.2483, 0.1294, 0.7472], ["O", "4e", 0.0642, 0.6735, 0.904], ["O", "4e", 0.2742, 0.1959, 0.9081], ["O", "4e", 0.4766, 0.5385, 0.7628]], "relaxed_in": "r²SCAN", "starting_structure": "a calculated one from the Open Quantum Materials Database"}, "ground_state": {"method": "r²SCAN", "program": "our DFT code", "energy_above_hull_meV_per_atom": 72, "magnetic_order": "none"}, "notes_on_the_results": {"notes": ["Aligned by the mean electrostatic potential, HSE06's valence-band top lies 0.83 eV below r²SCAN's, and its conduction-band bottom 0.56 eV above r²SCAN's, whose gap is 2.99 eV with the supercell's settings. Unless it is said below, a deep level stays put while those edges move, so its depth changes by that edge's shift.", "The level (0/−1) isn't given: a further hole may well be held like the one before it, but this method can't show how deeply. At the level (−1/−2) the hole is localised on a single O (one with 1 B and 2 Zn neighbours). Its energy is taken from the orbital that it empties, in the distorted cell with that orbital filled, since r²SCAN would spread it out, and moves with the valence-band top from r²SCAN to HSE06. It isn't known whether the defect can turn positive.", "At a charge of −2, it has 6 O at 2.04 to 2.13 Å, where Ti had 6 O at 1.95 to 2.01 Å. At a charge of −1 the defect has the localised hole. 70% of its orbital is on one O, with 13% on another O nearby. The first O's bond to B, of 1.34 Å, lengthens by 0.05 Å, and its 2 bonds to Zn, of 1.96 to 2.04 Å, lengthen by 0.14 Å.", "These energies put the crystal 72 meV per atom above its competing phases of other formulas, so it is taken as level with them, which narrows the chemical potentials' range or fixes them.", "At a charge of −1 the defect can capture an electron from the conduction-band bottom, which frees 2.68 eV. The atoms then move, by 2.1 amu^½ Å in mass-weighted distance, and give 1.05 eV to phonons, so the emission peaks at 1.63 eV. Of that relaxation, 0.33 eV is the correction for the cell's size, mostly for the ions' polarisation beyond it. The motion and its forces are only those within the cell. By the forces that set off that motion, the phonons' mean energy is 92 meV, and so the Huang–Rhys factor is 12. That makes the band 0.73 eV wide at half its height in the cold, and 0.75 eV at 300 K. The two states' parabolas cross 0.63 eV up, which is the classical barrier to capture without light. Any error in HSE06's gap passes into these energies. Stiff modes rule the phonons' mean energy, so the Huang–Rhys factor is a lower bound. The electron is taken from its band's edge, though by this method it first traps itself in this crystal, by 0.74 eV, which would lower the zero-phonon line by as much. In our tests in GaN, this method's emission peaks were 0.15 to 0.9 eV too low.", "These further numbers aren't settled. States at a charge of +2, +1 and 0 aren't counted, since this method can't put a further, loosely held hole on the same footing as the trapped first one. If they are counted, then by r²SCAN's own states, at +4, +3, +2, +1, 0, −1 and −2, without the trapped one, (+2/+1) lies 0.69 eV above the valence-band top, (+1/0) lies 0.95 eV above the valence-band top and (0/−1) lies 1.24 eV above the valence-band top.", "By this method a hole also traps itself in the perfect crystal, by 0.75 eV, so no more than the rest of its depth binds it to the defect.", "These numbers aren't settled, and are only for information. With the Fermi level at the valence-band top, the formation energy came out at 4.52 eV or less at a charge of 0. A bound isn't a run's energy, but that of the next charge with a weakly bound carrier added.", "O₂ is taken as no richer than at 1000 K and 1 bar, and all else is at 0 K. With the Fermi level less than 1.21 eV below the conduction-band bottom its energy is below zero, so it would form until it had pushed the Fermi level back. No growth is in equilibrium with so unstable a crystal. Its own atoms' chemical potentials are on average 0.07 eV higher than those that are used, and one element's may be many times that, which would shift the formation energies, but not the levels."]}, "run_times": {"this_property": ["Our DFT code, r²SCAN single point (20 atoms, 48 k-points): 5 s on 4 vCPUs (AMD EPYC).", "Our DFT code, HSE06 single point with band energies (20 atoms, 36 k-points, bands at 5 k-points): 2.6 min on 16 vCPUs (Intel Xeon).", "Our DFT code, r²SCAN single point with band energies (20 atoms, 96 k-points, bands at 4 k-points): 15 s on 4 vCPUs (Intel Xeon).", "Our DFT code, r²SCAN DFPT Γ-point phonons, permittivity and Born charges with their ground state (20 atoms, 48 k-points, further k-points of its own for the field's response): 46 s on 16 vCPUs (Intel Xeon).", "pydefect, finite-size charge corrections, 35 runs: 2 to 9 s each on 4 vCPUs (AMD EPYC), summing to 1.8 min.", "Its runs, timed or not, include those on the perfect crystal, and any on an element, but not those behind its hull of competing phases."]}}